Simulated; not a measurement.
{"formula": "HfZr2Sb3", "space_group": "Cmcm", "property": "relaxed structure and formation energy", "method": {"name": "r²SCAN", "program": "dft", "known_error": "On compounds other than oxides and halides in our tests, it missed measured formation enthalpies by 0.06 eV per atom and volumes by 1.6% on average. Its competing phases and elements may have used any of our builds. Put on one zero, their energies agreed within 0.13 meV per atom in nine of ten, but about one magnetic run in fifty ended in another state."}, "notes": ["A learned potential took the relaxation's first steps, and DFT finished it. No distortion of lower symmetry was looked for, except any that an order of spins or orbitals brings, so the crystal may be unstable against one.", "The values with spin–orbit coupling rest on a further run, with no atom moved and the spins started along c. All the others leave it out.", "The hull is built from a list of measured and predicted phases of these elements, in the same method. Most of those were relaxed by a learned potential and then loosely by DFT, which in a few left the potential's cell as it was.", "In our tests the cohesive energies of 22 transition metals missed by 0.4 eV per atom on average, and a compound carries its elements' errors in proportion.", "The states at the Fermi level are averaged over about 0.1 eV.", "A label such as Sb1 counts that element's sites, in the structure's order.", "The formation energy is relative to hcp Hf, ω-Zr (lower in r²SCAN than its usual form) and rhombohedral Sb.", "Our list of phases has no other structure of this formula, so none was compared."], "caution": "Some of these results are doubtful; see the notes after them.", "structure": {"cell": {"a": 3.832, "b": 10.459, "c": 14.059}, "sites": [["Hf", "4c", 0, 0.1197, 0.25], ["Zr", "8f", 0, 0.4282, 0.1079], ["Sb", "4c", 0, 0.83, 0.25], ["Sb", "8f", 0, 0.1415, 0.0497]], "relaxed_in": "r²SCAN", "before_relaxation": {"source": "a calculated one, made by putting other elements into a structure from the Materials Project or the Crystallography Open Database and relaxing it with the learned potential PET-OMat", "space_group": "Cmcm", "cell": {"a": 3.829, "b": 10.499, "c": 14.054}, "sites": [["Hf", "4c", 0, 0.1138, 0.25], ["Zr", "8f", 0, 0.4284, 0.1098], ["Sb", "4c", 0, 0.8247, 0.25], ["Sb", "8f", 0, 0.1406, 0.0479]]}}, "values": {"formation_energy_eV_per_atom": -0.759, "energy_above_hull_meV_per_atom": 0, "cohesive_energy_eV_per_atom": 4.99, "band_gap_eV": 0.0, "states_at_fermi_level_per_eV_per_atom": 0.63, "unenhanced_sommerfeld_coefficient_mJ_per_K2_per_mol_of_atoms": 1.49, "density_g_per_cm3": 8.56, "volume_Å3_per_atom": 23.48, "magnetic_order": "ferromagnetic", "kind_of_order_is_decided_in_this_method": false, "net_moment_μB_per_formula_unit": 0.18, "formation_energy_with_spin_orbit_eV_per_atom": -0.76, "band_gap_with_spin_orbit_eV": 0.0, "dimensions_of_bonding": 3, "is_polar": false, "nearest_neighbours_Å": {"Hf–Sb": 2.83, "Zr–Sb": 2.95}, "neighbours": {"Hf": "5 Sb (2 at 2.83, 2 at 2.92 and 1 at 3.03 Å) and 4 Zr at 3.42 Å", "Zr": "7 Sb at 2.95 to 3.11 Å, 1 Zr at 3.39 Å and 2 Hf at 3.42 Å", "Sb1": "3 Hf (2 at 2.92 and 1 at 3.03 Å) and 4 Zr at 2.95 Å", "Sb2": "1 Hf at 2.83 Å, 5 Zr (2 at 3.02, 2 at 3.05 and 1 at 3.11 Å) and 3 Sb (1 at 3.27 and 2 at 3.28 Å)"}, "shortest_distances_of_other_pairs_Å": {"Hf–Hf": 3.83}, "lowest_mixture_of_other_formulas": [{"formula": "ZrSb", "space_group": "Cmcm", "share_of_atoms": 0.667, "formation_energy_eV_per_atom": -0.814, "structure_is_from": "the Materials Project"}, {"formula": "HfSb", "space_group": "Cmcm", "share_of_atoms": 0.333, "formation_energy_eV_per_atom": -0.624, "structure_is_from": "the Materials Project"}], "energy_above_that_mixture_meV_per_atom": -8}, "notes_on_the_results": {"notes": ["The relaxed crystal is itself among the listed phases, one from our own calculations.", "The magnetic order is undecided, since the lowest states are too close to rank with confidence. DFT often gives a metal weak moments that the real one lacks, so this one's may not be real.", "Its states at the Fermi level have no value with spin–orbit coupling, since the ground state and the further runs with it and without it don't all have the same net moment, which may or may not be the coupling's doing."]}, "run_times": {"relaxation_and_ground_state": ["r²SCAN single point, 2 runs (12 atoms): 15 s (40 k-points, spin-polarised) and 59 s (450 k-points) on 4 vCPUs (Intel Xeon).", "r²SCAN single point (12 atoms, 450 k-points, spin-polarised): 62 s on 16 vCPUs (Intel Xeon).", "r²SCAN relaxation (12 atoms, 180 k-points, spin-polarised, 7 steps): 6 s on one H100 GPU.", "r²SCAN single point (12 atoms, 160 k-points, light settings): 17 s on 4 vCPUs (AMD EPYC).", "r²SCAN single point, 9 runs (spin-polarised, light settings): from 12 s (12 atoms, 160 k-points) to 41 s (24 atoms, 96 k-points) on 16 vCPUs (AMD EPYC), summing to 3.4 min.", "r²SCAN single point with band energies (12 atoms, 450 k-points, bands at 169 k-points, spin-polarised): 92 s on 16 vCPUs (AMD EPYC).", "r²SCAN single point with density of states (12 atoms, 96 k-points, 768-point k-mesh for the density of states, spin-polarised): 17 s on 16 vCPUs (AMD EPYC).", "r²SCAN+SOC single point with density of states (12 atoms, 96 k-points, 768-point k-mesh for the density of states): 19 min on 16 vCPUs (Intel Xeon).", "Together these used 6.9 vCPU-hours and 6 s of an H100."]}}